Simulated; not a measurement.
{"formula": "MnCoGe", "space_group": "P3m1", "property": "phonon-limited electrical resistivity", "method": {"name": "Harmonic phonons and their coupling to each spin's electrons by linear response in PBEsol, without spin–orbit coupling, and then the Boltzmann equation with the spins held in the ground state's order, whose result our own script scales to the converged plasma energies", "program": "dft", "known_error": "It leaves out magnons and disorder of the spins, and in our tests it gave 0.24 to 0.79 times the measured resistivities of seven magnets that are ordered at 300 K, and Fe's current a polarisation of 21%, against 77% measured in a film (arXiv:2412.20531)."}, "notes": ["The mesh of phonons stands for a supercell 12 Å wide.", "The resistivity that is given without an axis is the inverse of the conductivity's mean over directions, any mean free path is a mean too, and each plasma energy a root mean square.", "Magnons and disorder of the spins are left out. They add to the resistivity and mix the two spins' currents, the more so the nearer the ordering temperature is, which isn't calculated here.", "A magnet's phonons are interpolated plainly, with no correction from the mesh for the Fermi surface, which can put λ a fifth or more off.", "These numbers are for spins that are held in order, which can itself make directions differ. If the real crystal orders only below 300 K, or not at all, then at 300 K its current isn't polarised, and any disordered moments may scatter more than the phonons do.", "It's in PBEsol since the DFT code's linear response in r²SCAN doesn't take magnets.", "The remaining notes are on the crystal's structure and ground state.", "r²SCAN puts the magnetic metals Cr, Fe and Co too low in energy beside many of their compounds, so one that has been made can seem unstable, most of all where that element is among its competing phases.", "r²SCAN can give a metal moments that are too large, or that the real one lacks, and can choose the wrong order.", "r²SCAN's large moments on Mn made several metals' volumes over 5% too large in our tests."], "caution": "The crystal's structure or ground state is in some doubt; see the notes after the results.", "values": {"resistivity_300K_microohm_cm": 49, "resistivity_by_axis_300K_microohm_cm": {"a": 42, "c": 72}, "current_weighted_mean_free_path_300K_nm": 3.7, "size_of_the_currents_spin_polarisation_percent": 0, "carriers_by_spin": {"each": {"plasma_energy_eV": 2.1, "states_at_fermi_level_per_eV_per_atom": 0.38, "electron_phonon_coupling_lambda": 0.47, "transport_electron_phonon_coupling": 0.4}}}, "structure": {"cell": {"a": 4.05, "c": 5.414}, "sites": [["Mn", "1a", 0, 0, 0], ["Mn", "1a", 0, 0, 0.4982], ["Co", "1b", "1/3", "2/3", 0.218], ["Co", "1c", "2/3", "1/3", 0.7158], ["Ge", "1b", "1/3", "2/3", 0.7558], ["Ge", "1c", "2/3", "1/3", 0.2599]], "relaxed_in": "r²SCAN", "starting_structure": "a calculated one from the Materials Project"}, "ground_state": {"method": "r²SCAN", "program": "dft", "energy_above_hull_meV_per_atom": 66, "magnetic_order": "antiferromagnetic", "kind_of_order_is_decided_in_this_method": false}, "notes_on_the_results": {"notes": ["The values aren't for the structure given, but for the one to which it relaxes again in PBEsol, where its volume is 8.0% smaller, its cell's proportions change by 6%, its atoms move by up to 0.14 Å and its space group becomes P-6m2. The moments within its atoms' spheres are 40% below the ground state's. Any axes are those of the new cell.", "The two spins conduct alike along every direction, so the current isn't polarised.", "Any mean free path isn't scaled to the converged plasma energies, and its convergence wasn't checked. With an eighth of the points on the mesh for the Fermi surface, the resistivity differs by up to 3%. For any spin that carries much of the current, the full mesh's density of states is within 3% of the converged one. The phonons' own mesh wasn't refined. At q = (0.5, 0, 0) and q = (0.5, 0, 0.25) in the reciprocal axes of the cell that it relaxes to, in another space group, where a distortion would double the magnetic cell, the phonons are merely interpolated, so an instability there could be missed.", "In PBEsol the crystal relaxed again into space group P6_3/mmc. So a difference from a value for the structure given may be partly the structure's.", "The remaining notes are on the crystal's structure and ground state.", "The crystal's structure is within 0.1 Å of space group P6_3mc.", "The crystal's relaxation began in space group P6_3/mmc with 6 atoms in the primitive cell, and didn't keep that symmetry.", "The crystal lies 66 meV per atom above another structure of this formula, one built by analogy with a form of MnRhGe, in space group Ima2.", "Another structure of this formula, one from the Materials Project in space group Pnma, lies 45 meV per atom below the crystal.", "The magnetic order is undecided, since the lowest states are too close to rank with confidence.", "Against the structure on which the magnetic orders were first compared, the lowest one's relaxation strains the crystal by up to 1.4% and shifts atoms by up to 0.14 Å."]}, "run_times": {"this_property": ["PBEsol single point (12 atoms, 72 k-points, spin-polarised): 15 s on 4 vCPUs (AMD EPYC).", "PBEsol relaxation, 3 runs (12 atoms, spin-polarised): from 13 s (243 k-points, 4 steps) to 15 s (576 k-points, 3 steps) on 16 vCPUs (AMD EPYC), summing to 43 s.", "PBEsol DFPT electron–phonon coupling with its ground state and Boltzmann resistivity (12 atoms, 486 k-points, 18-point q-mesh, 9,216-point fine k- and q-mesh, spin-polarised): 3.3 h on 60 vCPUs (Intel Xeon).", "Together these used 200 vCPU-hours."]}}